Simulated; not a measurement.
{"formula": "C10H12CdN10O4S2", "space_group": "P2_1/c", "property": "orbital make-up of the electronic states", "method": {"name": "r²SCAN+rVV10, with Löwdin's projections of the states", "program": "our DFT code", "known_error": "In our tests on 61 crystals, our DFT code and VASP agreed within 0.05 eV on a centre and 1 point on a share nine times in ten, but another choice of orbitals often changes a share by 10 to 60% of itself, and typically moves a centre by 0.1 eV, or by 0.3 for an early metal's d and 0.7 for a metal's p."}, "notes": ["Our DFT code projects the states on free atoms' orbitals, made orthogonal by Löwdin's method, and our own script averages over energy, so counts and shares are approximate.", "A shell's centre is the mean energy of the middle 80% of its filled states, over all its element's atoms, and its marks are the means around their 10% and 90% points. Its count includes its share of the bonds, so a formally empty shell has one too.", "In our tests against measurement (in arXiv:1505.05245 and arXiv:2007.11150), r²SCAN put the d states of Zn and Cd 1.6 to 3.2 eV too high.", "Energies are from the valence-band top, and states are counted down to −12 eV, or −17 for Cd 4d. A shell may have gaps between its marks, so its centre is a mean and needn't be a level. Weight in a distant band can pull a mark far out, and the centre too.", "The shares of the highest filled and the lowest empty state are means over any states that are degenerate with them. Those within 0.3 eV can differ, since a flatter band nearby can outweigh that state.", "The rest of the states lies in shells that aren't named, such as most elements' outer s, or in no orbital, as between the atoms. Most metals' empty p shells aren't projected on, so their neighbours' counts and shares take in part of that weight.", "The remaining notes are on the crystal's structure and ground state.", "The gap in r²SCAN+rVV10 is typically 20 to 30% too narrow, by our tests."], "caution": "Some of these results are doubtful; see the notes after them.", "structure": {"cell": {"a": 12.273, "b": 6.897, "c": 10.668, "beta": 105.83}, "sites": [["Cd", "2a", 0, 0, 0], ["C", "4e", 0.0732, 0.1469, 0.3149], ["C", "4e", 0.1962, 0.7184, 0.1978], ["C", "4e", 0.3449, 0.2097, 0.765], ["C", "4e", 0.3599, 0.5018, 0.3058], ["C", "4e", 0.41, 0.338, 0.8727], ["O", "4e", 0.4187, 0.5176, 0.8368], ["O", "4e", 0.451, 0.223, 0.4839], ["N", "4e", 0.026, 0.1052, 0.2071], ["N", "4e", 0.1662, 0.6868, 0.5863], ["N", "4e", 0.2472, 0.7222, 0.5251], ["N", "4e", 0.2931, 0.6269, 0.2039], ["N", "4e", 0.3239, 0.6658, 0.0951], ["H", "4e", 0.1523, 0.714, 0.2725], ["H", "4e", 0.2557, 0.2523, 0.7432], ["H", "4e", 0.3318, 0.5287, 0.3925], ["H", "4e", 0.3715, 0.2377, 0.6769], ["H", "4e", 0.4483, 0.5454, 0.3254], ["H", "4e", 0.4682, 0.5949, 0.9126], ["S", "4e", 0.1389, 0.2058, 0.4641]], "relaxed_in": "r²SCAN+rVV10", "starting_structure": "a measured one from the Crystallography Open Database"}, "values": {"filled_shells": {"Cd 4d": {"electrons_per_atom": 10.0, "centre_eV": -6.78, "lower_mark_eV": -7.6, "upper_mark_eV": -5.1}, "C 2p": {"electrons_per_atom": 2.4, "centre_eV": -5.42, "lower_mark_eV": -9.1, "upper_mark_eV": -2.6}, "O 2p": {"electrons_per_atom": 4.6, "centre_eV": -4.47, "lower_mark_eV": -8.9, "upper_mark_eV": -1.6}, "N 2p": {"electrons_per_atom": 3.3, "centre_eV": -4.49, "lower_mark_eV": -10.4, "upper_mark_eV": -1.5}, "H 1s": {"electrons_per_atom": 0.6, "centre_eV": -6.19, "lower_mark_eV": -10.1, "upper_mark_eV": -3.2}, "S 3p": {"electrons_per_atom": 4.4, "centre_eV": -1.71, "lower_mark_eV": -5.7, "upper_mark_eV": -0.1}}, "shares_within_0.3_eV_of_the_valence_band_top_percent": {"S 3p": 68, "N 2p": 27, "Cd 4d": 2, "the rest": 3}, "shares_within_0.3_eV_of_the_conduction_band_bottom_percent": {"N 2p": 81, "C 2p": 10, "H 1s": 2, "O 2p": 2, "the rest": 5}, "shares_of_the_highest_filled_state_percent": {"S 3p": 68, "N 2p": 27, "Cd 4d": 2, "C 2p": 1, "the rest": 2}, "shares_of_the_lowest_empty_state_percent": {"N 2p": 76, "C 2p": 10, "H 1s": 4, "O 2p": 4, "the rest": 6}}, "ground_state": {"method": "r²SCAN+rVV10", "program": "our DFT code", "energy_above_hull_meV_per_atom": 262, "magnetic_order": "none"}, "notes_on_the_results": {"notes": ["What a shell has below the lowest energy that is counted, as in the 2s bands of N, O and F, is left out, so its count can be short. That limit may run through a band here, so the marks and centres of N 2p and H 1s may depend on it."]}, "run_times": {"this_property": ["Our DFT code, r²SCAN+rVV10 single point with density of states (78 atoms, 36 k-points, 240-point k-mesh for the density of states): 3.4 min on 16 vCPUs (AMD EPYC)."]}}